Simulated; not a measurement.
{"formula": "TcO2", "space_group": "P2_1/c", "property": "lattice thermal conductivity", "of": {"temperature_K": 600}, "method": {"name": "the phonons' Boltzmann equation with three-phonon, four-phonon and isotope scattering but none by spins, and wave-like tunnelling between branches, on forces from r²SCAN", "program": "The DFT code, phono3py 4.13 and FourPhonon 1.3, with our own scripts for the force constants", "known_error": "In our test of r²SCAN near 300 K on 44 crystals that are bonded in three dimensions, it lay typically 13% above single crystals' measured values and 50% above polycrystals', and one in ten was off by a factor of 2. None of those was a metal or a magnet, or held hydrogen."}, "notes": ["The conductivity is a mean over directions, for the perfect lattice as it is at 0 K, whether or not that survives to this temperature.", "The force constants were fitted to the forces in 58 randomly displaced supercells, with Born charges found by perturbation theory with PBEsol+U, on the crystal as relaxed in that, with a U of 3.5 eV on Tc.", "The forces are those of the antiferromagnetic state that was calculated, at 0 K. Heat that the spins carry is left out, and so is their scattering of phonons. That scattering would lower the lattice's part, above all where the spins are disordered. In our test at 300 K, MnF₂, MnO and MnTe, and NiO and Fe₂O₃ with a U, came out at 0.7 to 1.4 times their measured conductivities, but Cr₂O₃ at 3.4 times.", "The strongest bonds set the cubic forces' share, which says little of a loosely held atom.", "The carriers' medians are weighted by the heat that each mode carries, and that of the free path needn't be the product of the other two. These medians follow whichever modes still carry the heat, so more scattering can raise them.", "Branches are counted from the lowest at each wavevector.", "The phonons' mesh has 729 wavevectors, and a listed mode's share of the heat is that of all its equivalent wavevectors together. The modes nearest Γ also stand for the longer waves that the mesh misses, so their shares, and those of the lowest frequencies, depend on the mesh.", "Tunnelling between branches is in the conductivity, and is left out of the shares of the heat and of the medians.", "An element's sites are numbered in the order in which the structure lists them.", "The heat capacity and the diffusivity too are the vibrations' alone.", "Tc is taken as one isotope, and the defects that radioactive decay leaves in a real crystal, which lower its conductivity, are left out.", "Wavevectors q are in the reciprocal axes of the conventional cell.", "The remaining notes are on the crystal's structure and ground state.", "r²SCAN can choose the wrong magnetic order, or give one to a crystal that really has none."], "caution": "The crystal's structure or ground state is in some doubt; see the notes after the results.", "structure": {"cell": {"a": 5.508, "b": 4.804, "c": 5.533, "beta": 117.84}, "sites": [["Tc", "4e", 0.2375, 0.0079, 0.2208], ["O", "4e", 0.1139, 0.7015, 0.3791], ["O", "4e", 0.3938, 0.1839, 0.5944]], "relaxed_in": "r²SCAN", "starting_structure": "a calculated one from the Materials Project"}, "values": {"conductivity_W_per_m_K": 13, "conductivity_by_axis_W_per_m_K": {"a": 13, "b": 16, "c": 13}, "principal_conductivities_W_per_m_K": [10, 14, 16], "isotopically_pure_conductivity_W_per_m_K": 13, "conductivity_in_100_nm_grains_W_per_m_K": 9.2, "conductivity_by_axis_within_one_100_nm_grain_W_per_m_K": {"a": 8.9, "b": 10, "c": 9.2}, "frequency_below_which_heat_is_carried_in_100_nm_grains_cm-1": {"50%": 129, "90%": 277}, "percent_of_heat_by_the_lowest_three_branches_in_100_nm_grains": 63, "lattice_thermal_diffusivity_mm2_per_s": 3.8, "isochoric_heat_capacity_MJ_per_m3_K": 3.5, "heat_carriers": {"median_free_path_nm": 33, "median_speed_km_per_s": 3.9, "median_lifetime_ps": 6.7, "percent_of_heat_capacity_that_carries_half_the_heat": 1.3}, "frequency_below_which_heat_is_carried_cm-1": {"50%": 103, "90%": 243}, "percent_of_heat_by_frequency_cm-1": {"0 to 50": 17, "50 to 100": 32, "100 to 150": 21, "150 to 200": 12, "200 to 250": 9, "250 to 300": 3, "300 to 350": 2, "over 350": 3}, "percent_of_heat_by_branch": {"1": 31, "2": 24, "3": 17, "4": 6, "5": 2, "6": 2, "7 to 36": 17}, "modes_that_carry_the_most_heat": [{"branch": 1, "at": "q = (0, 1/9, 0)", "equivalent_wavevectors": 2, "frequency_cm-1": 32, "speed_km_per_s": 4.1, "lifetime_ps": 140, "percent_of_heat": 3.3}, {"branch": 1, "at": "q = (1/9, 0, −1/9)", "equivalent_wavevectors": 2, "frequency_cm-1": 30, "speed_km_per_s": 3.9, "lifetime_ps": 130, "percent_of_heat": 2.4}, {"branch": 2, "at": "q = (1/9, 1/9, −1/9)", "equivalent_wavevectors": 4, "frequency_cm-1": 44, "speed_km_per_s": 3.9, "lifetime_ps": 66, "percent_of_heat": 2.2}, {"branch": 3, "at": "q = (0, 1/9, 0)", "equivalent_wavevectors": 2, "frequency_cm-1": 57, "speed_km_per_s": 7.3, "lifetime_ps": 29, "percent_of_heat": 2.1}, {"branch": 3, "at": "q = (1/9, 1/9, 0)", "equivalent_wavevectors": 4, "frequency_cm-1": 84, "speed_km_per_s": 7.7, "lifetime_ps": 10, "percent_of_heat": 1.4}, {"branch": 3, "at": "q = (0, 1/9, 1/9)", "equivalent_wavevectors": 4, "frequency_cm-1": 86, "speed_km_per_s": 7.8, "lifetime_ps": 9.6, "percent_of_heat": 1.3}, {"branch": 1, "at": "q = (1/9, 2/9, −1/9)", "equivalent_wavevectors": 4, "frequency_cm-1": 66, "speed_km_per_s": 6.9, "lifetime_ps": 15, "percent_of_heat": 1.2}, {"branch": 2, "at": "q = (1/9, 0, −1/9)", "equivalent_wavevectors": 2, "frequency_cm-1": 49, "speed_km_per_s": 6.2, "lifetime_ps": 25, "percent_of_heat": 1.2}], "heat_capacity_weighted_anharmonic_linewidth_percent_of_frequency": 1.7, "cubic_forces_at_classical_thermal_displacements_percent_of_harmonic": 19, "four_phonon_percent_of_heat_carrying_phonons_scattering": 5, "tunnelling_percent_of_conductivity": 4}, "ground_state": {"method": "r²SCAN", "program": "dft", "energy_above_hull_meV_per_atom": 0, "magnetic_order": "antiferromagnetic"}, "notes_on_the_results": {"notes": ["The direction of the lowest principal value lies 28° from the normal to b and c.", "The conductivity would be 5% higher without four-phonon scattering, and 1% lower in the relaxation-time approximation.", "Our own correction for the longest sound waves, which phono3py's mesh samples poorly, gives 10% of the conductivity.", "The grains' walls are taken to scatter every phonon. The conductivity in grains includes 0.54 W/(m K) of tunnelling, which was calculated again with the walls' scattering added to the modes' widths. The values by axis within one grain include tunnelling.", "Tunnelling isn't calculated again for the mean values without four-phonon scattering and with one isotope of each element, but is held at 0.58 W/(m K).", "By the fitted force constants, the lowest optical mode at Γ is 119 cm⁻¹, with 99% of its kinetic energy on O (65% on O1 and 33% on O2); and the lowest mode of the waves that double the cell, at q = (1/2, 1/2, 1/2), is 115 cm⁻¹, with 86% of its kinetic energy on Tc and 14% on O. A mode can be low because its atoms are heavy, so these shares needn't show which atom is held most loosely.", "A separate calculation of its harmonic spectrum, by frozen waves, found no imaginary mode at its own wavevectors.", "The remaining notes are on the crystal's structure and ground state.", "Without a U, the gap in r²SCAN of a compound with moments on an open d shell can be several times too narrow."]}, "run_times": {"this_property": ["Drawing of randomly displaced supercells: 3 s on 4 vCPUs (AMD EPYC).", "r²SCAN single point, 62 runs (spin-polarised): from 77 s (72 atoms, 36 k-points) to 6.5 min (120 atoms, 48 k-points) on 16 vCPUs (AMD EPYC), summing to 2.4 h.", "PBEsol+U single point (24 atoms, 32 k-points, spin-polarised): 14 s on 4 vCPUs (AMD EPYC).", "PBEsol+U single point (24 atoms, 144 k-points, spin-polarised): 7 s on 16 vCPUs (AMD EPYC).", "PBEsol+U relaxation, 2 runs (24 atoms, 32 k-points, spin-polarised): 7 s (2 steps) and 12 s (9 steps) on 16 vCPUs (AMD EPYC).", "PBEsol+U single point with band energies, 3 runs (24 atoms, 144 k-points, spin-polarised): from 15 s (bands at 30 k-points) to 30 s (bands at 104 k-points) on 16 vCPUs (AMD EPYC), summing to 64 s.", "PBEsol+U DFPT permittivity and Born charges with their ground state (24 atoms, 105 k-points, further k-points of its own for the field's response, spin-polarised): 73 s on 16 vCPUs (AMD EPYC).", "phono3py and FourPhonon, phonon Boltzmann transport with three-phonon scattering and randomly sampled four-phonon processes, after a fit of force constants to given forces (12 atoms, 729 three-phonon q-points): 6.6 min on 16 vCPUs (AMD EPYC).", "Together these used 41 vCPU-hours."]}}